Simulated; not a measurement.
{"formula": "Sr2Cu2O5", "space_group": "Pbam", "property": "core-level shift in X-ray photoemission", "of": {"line": "Sr 3d", "reference": "strontium, in space group 225"}, "method": {"name": "r²SCAN without spin–orbit coupling, with a core electron lifted to the Fermi level on one atom in a supercell of 72 atoms, and the valence electrons relaxed (ΔSCF). Our own script subtracts the reference crystal's result", "program": "VASP 6.6.1", "known_error": "In our tests on 43 lines of metals it missed the measured shifts by 0.3 eV on average, and Pd's and Pt's in intermetallics were about 0.6 too high."}, "notes": ["A positive shift is a higher binding energy than the reference's. The initial-state part is from the level's depth in the ground state, and the screening part is positive where the hole is screened less well than in the reference. Satellites, vibrations and surfaces are left out.", "The level's depth is from the crystal's own cell, and the screening part from two runs of the supercell with the same settings, with the hole and without. There the hole's atom is a species of its own, and the others may have softer PAW files.", "The reference was calculated at its measured structure."], "caution": "The crystal's structure or ground state is in some doubt; see the notes after the results.", "values": {"binding_energy_from_the_fermi_level_eV": 130.53, "binding_energy_shift_eV": -3.67, "initial_state_part_eV": -4.79, "screening_part_eV": 1.11, "counted_from": "the Fermi level", "reference_counted_from": "the Fermi level"}, "structure": {"cell": {"a": 5.481, "b": 10.898, "c": 3.695}, "sites": [["Sr", "4g", 0.2168, 0.1348, 0], ["Cu", "4h", 0.2436, 0.3783, 0.5], ["O", "2b", 0, 0, 0.5], ["O", "4g", 0.2022, 0.4027, 0], ["O", "4h", 0.0105, 0.732, 0.5]], "relaxed_in": "r²SCAN", "starting_structure": "a calculated one from the Materials Project"}, "ground_state": {"method": "r²SCAN", "program": "our DFT code", "energy_above_hull_meV_per_atom": 55, "magnetic_order": "none"}, "notes_on_the_results": {"notes": ["The remaining notes are on the crystal's structure and ground state.", "Learned potentials relaxed some other structures of this formula and put them higher, and DFT didn't calculate them, so one may still be lower.", "By the formula's charges, there are holes on its Cu or its anions, which r²SCAN may spread too far. So the real crystal may have moments or a gap, as most other salts with such holes do in our calculations."]}, "run_times": {"this_property": ["VASP, r²SCAN ground state with its core levels, 2 runs: 19 s (1 atom, 16×16×16 k-mesh) and 4.3 min (18 atoms, 420 k-points) on 16 vCPUs (AMD EPYC).", "VASP, r²SCAN ΔSCF core-level binding energy from a ground state and a core-hole run, 2 runs: 13 min (27 atoms, 16 k-points) and 47 min (72 atoms, 32 k-points) on 16 vCPUs.", "Together these used 17 vCPU-hours.", "Its runs, timed or not, include those on its reference."]}}